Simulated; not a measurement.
{"formula": "ZrSnSe2S2", "space_group": "Pmn2_1", "property": "relaxed structure and formation energy", "method": {"name": "r²SCAN+rVV10", "program": "dft", "known_error": "On layered crystals in our tests, it missed measured formation enthalpies by 0.08 eV per atom and volumes by 1.9% on average. Its competing phases and elements may have used any of our builds. Put on one zero, their energies agreed within 0.13 meV per atom in nine of ten, but about one magnetic run in fifty ended in another state."}, "notes": ["The values with spin–orbit coupling rest on a further run, with no atom moved. All the others leave it out.", "The hull is built from a list of measured and predicted phases of these elements, in the same method. Most of those were relaxed by a learned potential and then loosely by DFT, which in a few left the potential's cell as it was.", "In our tests the cohesive energies of 22 transition metals missed by 0.4 eV per atom on average, and a compound carries its elements' errors in proportion.", "A label such as Se1 counts that element's sites, in the structure's order.", "Our list of phases has no other structure of this formula, so none was compared."], "caution": "Some of these results are doubtful; see the notes after them.", "values": {"formation_energy_eV_per_atom": -1.029, "energy_above_hull_meV_per_atom": 91, "cohesive_energy_eV_per_atom": 4.53, "band_gap_eV": 0.18, "gap_is_direct": false, "least_direct_gap_eV": 0.72, "density_g_per_cm3": 4.79, "volume_Å3_per_atom": 24.97, "magnetic_order": "none", "formation_energy_with_spin_orbit_eV_per_atom": -1.027, "band_gap_with_spin_orbit_eV": 0.14, "least_direct_gap_with_spin_orbit_eV": 0.69, "dimensions_of_bonding": 2, "is_polar": true, "nearest_neighbours_Å": {"Zr–S": 2.56, "Sn–S": 2.64, "Sn–Se": 2.67}, "neighbours": {"Zr": "4 S (2 at 2.56 and 2 at 2.57 Å) and 2 Se at 2.75 and 2.76 Å [ZrS₄Se₂ octahedron, angles 87 to 93°]", "Sn": "2 S at 2.64 and 2.66 Å and 4 Se at 2.67 Å [SnS₂Se₄ octahedron]", "Se1": "2 Sn at 2.67 Å and 1 Zr at 2.75 Å", "Se2": "2 Sn at 2.67 Å and 1 Zr at 2.76 Å", "S1": "2 Zr at 2.56 Å and 1 Sn at 2.66 Å", "S2": "2 Zr at 2.57 Å and 1 Sn at 2.64 Å"}, "shortest_distances_of_other_pairs_Å": {"Zr–Zr": 3.73, "Sn–Sn": 3.73, "Zr–Sn": 3.77}, "lowest_mixture_of_other_formulas": [{"formula": "ZrS2", "space_group": "P-3m1", "share_of_atoms": 0.5, "formation_energy_eV_per_atom": -1.796, "structure_is_from": "the Materials Project"}, {"formula": "SnSe2", "space_group": "P-3m1", "share_of_atoms": 0.5, "formation_energy_eV_per_atom": -0.443, "structure_is_from": "the Materials Project"}], "energy_above_that_mixture_meV_per_atom": 91}, "structure": {"cell": {"a": 3.729, "b": 6.583, "c": 12.206}, "sites": [["Zr", "2a", 0, 0.0879, 0], ["Sn", "2a", 0, 0.4145, 0.4971], ["Se", "2a", 0, 0.4296, 0.1291], ["Se", "2a", 0, 0.7476, 0.8673], ["S", "2a", 0, 0.0742, 0.6146], ["S", "2a", 0, 0.7547, 0.3829]], "relaxed_in": "r²SCAN+rVV10", "before_relaxation": {"source": "a calculated one from the Open Quantum Materials Database", "space_group": "Pmn2_1", "cell": {"a": 3.751, "b": 6.654, "c": 13.139}, "sites": [["Zr", "2a", 0, 0.029, 0], ["Sn", "2a", 0, 0.4726, 0.4972], ["Se", "2a", 0, 0.3691, 0.1217], ["Se", "2a", 0, 0.6919, 0.8749], ["S", "2a", 0, 0.1312, 0.6071], ["S", "2a", 0, 0.8127, 0.3906]]}}, "notes_on_the_results": {"notes": ["DFT reaches this structure both by itself and after a learned potential has taken the relaxation's first steps. No distortion of lower symmetry was looked for, except any that an order of spins or orbitals brings, so the crystal may be unstable against one.", "With a gap as narrow as this crystal's, r²SCAN+rVV10 can put the wrong valley lowest, as it does in Ge.", "The crystal's relaxation moved far from the starting structure.", "Through its 2 Se and 4 S, Zr shares edges with 2 Zr and 4 Sn. Through its 4 Se and 2 S, Sn shares edges with 4 Zr and 2 Sn.", "The strongest bonds, judged by their lengths, form layers, and the shortest contact between those is Se–Se at 3.65 Å.", "The formation energy is relative to ω-Zr (lower in r²SCAN+rVV10 than its usual form), grey Sn, trigonal Se and orthorhombic S₈.", "No moments survive from a start with parallel spins.", "The band gap is indirect, from Γ to a point near k = (0.47, 0.5, 0). The least direct gap lies at Γ. Here k is in the reciprocal axes of the conventional cell.", "In r²SCAN+rVV10, a gap as narrow as this crystal's is often half the real one, or less."]}, "run_times": {"relaxation_and_ground_state": ["The learned potential PET-MAD, first guess at the structure, which DFT may not use (12 atoms): 16 s on 4 vCPUs (Intel Xeon).", "r²SCAN+rVV10 single point, 5 runs (12 atoms): from 12 s (48 k-points, light settings) to 25 s (30 k-points, spin-polarised) on 4 vCPUs (AMD EPYC), summing to 87 s.", "r²SCAN+rVV10 single point, 2 runs (12 atoms, 192 k-points): 13 s each on 16 vCPUs (AMD EPYC).", "r²SCAN+rVV10 relaxation, 2 runs (12 atoms): 14 s (150 k-points, 2 steps) and 19 s (64 k-points, 10 steps) on 16 vCPUs (AMD EPYC).", "r²SCAN+rVV10 relaxation, 2 runs (12 atoms, 30 k-points): 23 s (6 steps) and 29 s (5 steps) on 4 vCPUs (AMD EPYC).", "r²SCAN+rVV10 single point with band energies (12 atoms, 80 k-points, bands at 98 k-points): 17 s on 16 vCPUs (AMD EPYC).", "r²SCAN+rVV10 single point with band energies, 2 runs (12 atoms, 80 k-points): 16 s (bands at 7 k-points) and 19 s (bands at 9 k-points) on 4 vCPUs (AMD EPYC).", "r²SCAN+rVV10+SOC single point with band energies (12 atoms, 48 k-points, bands at 13 k-points): 20 s on 16 vCPUs (AMD EPYC).", "Together these used 38 vCPU-minutes."]}}